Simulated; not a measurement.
{"defect": "a vacancy of O", "passivant": "N", "place": "0.9 Å into the amorphous SiO₂ from interface 1, the Si face, (0001), of 4H-SiC under SiO₂", "stack": "SiO₂ on the polar faces of 4H-SiC", "series": ["the passivants of one O vacancy (at O253, a vacancy of O) in a stack of SiO₂ on the polar faces of 4H-SiC, by the passivant"], "model": "The clean cell has 282 atoms and is 11.1 × 11.1 Å in the plane. It repeats 15 Å of 4H-SiC and 11 Å of amorphous SiO₂, with no vacuum. In the plane the 4H-SiC has r²SCAN's lattice constant (a = 3.078 Å). The film is one small, fully bonded network of about 2.2 g/cm³, which stands in for the glass. Interface 1 has 11 Si–O bonds to the film, with one C adatom on three Si. Interface 2 has eight C–Si and three C–O bonds to the film. The cell is one of 48 networks that were annealed by switching bonds under a model of springs, with eight H atoms on chosen sorts of site. The learned potential PET-MAD relaxed the lowest, and r²SCAN chose among eight for a low energy, a clean gap, a small field in the channel and a usual density. The cell was aged until 47 anneals and pushes with PET-MAD proposed nothing that r²SCAN put 0.01 eV lower. r²SCAN then relaxed its atoms and its period. A real interface has many local structures, and this is only one.", "method": "Plane-wave PAW DFT in our DFT code, with waves that fade out about a cutoff of 510 eV and end at 561, the one k-point (¼, ¼, ¼) and 0.01 eV of Gaussian smearing. The meta-GGA r²SCAN and the screened hybrid HSE06 each relaxed all the atoms, at a fixed lattice. The learned potential PET-MAD, which knows no charge, relaxed 48 starts of the bare defect and 48 with the passivant, and proposed their forms. Rough neutral single points, and then the relaxed states' orbitals, suggested which charges could be stable with the Fermi level between about -1.6 and 4.7 eV on HSE06's scale below. No charge past ±4 was tried, nor past ±2 in a cell that differs from the clean one only by an O atom or an added H. r²SCAN relaxed the likeliest forms, and any that were built by rule, with the charge +2, +1, 0, −1 or −2 when bare and +3, +2, +1, 0 or −1 with the passivant. In each charge that the bare defect or the passivated one held, it also relaxed any new form among the lowest two that another learned potential found from those forms and 32 or more distortions. For the bare and the passivated defect that search had two rounds, whose starts and forms are counted together, repeats included. The second had more and other distortions, and handed up to twice as many forms to r²SCAN. HSE06 relaxed the lowest of them, and further starts. Each charge's lowest state was then solved again with a free spin and a search for lower electronic states. A charge counts only if it stays at the defect, and its periodic images are removed by this study's own solution of Komsa and Pasquarello's model for layered dielectrics. The single points are only of the charges that HSE06 holds. So small a cell can't show a shallow level. A layer's band edges are calculated apart, in the same functional on a k-mesh, and lined up by the potential at its inner atoms. They are the bulk material's, and lack a thin layer's confinement, though a monolayer's are those of the lone sheet. A crystal's have r²SCAN's shift from spin–orbit coupling, which nothing else has, and a glass's lie in the tails of its bands. No energy has vibrations or temperature.", "known_errors": "Against 10 measured activation energies of H₂'s reaction with dangling bonds and of the H's loss, with zero-point terms, HSE06 was 0.35 eV off on average (16% of their size). That missed our marks, but beat predicting no change between like cases. The others' mean misses were: HISS 0.36 eV (17%), r²SCAN 0.39 eV (18%). At the Si and Ge of a channel, its barriers counted from H₂ in the gas were on average 0.33 eV too low (21%), and its energies to free an H atom 0.48 eV too high (18%). Some of the measured barriers count from H₂ dissolved in the oxide, which could move that first error by 0.1 eV (6%) either way. Those are all in Si, SiGe, SiC or SiO₂, and no other material's, passivant's or step's energy was checked. r²SCAN's anharmonic X–H stretches were on average 2.6% from 12 measured ones, some of them on free surfaces. That failed our check, as it did no better between like cases than predicting no change. Against 10 measured levels of dangling bonds at Si and SiC under SiO₂, HSE06 was 0.58 eV off on average (28% of the gap). That failed our check, as it did no better between like cases than predicting no change. On Si its +1/0 levels were on average 0.31 eV too low (28%), and its 0/−1 levels 0.13 eV too high (12%). On SiC those of a C adatom over a second-layer C, which may not be the measured centre, were 2.01 eV too high (62%). On the hollow site, which was tried afterwards, its +1/0 level was 0.43 eV too low (13%), and its 0/−1 level 0.92 eV too high (28%). Against 46 measured levels of main-group defects in bulk crystals, placed in the middle of such stacks' channels, HSE06 gave a value for 43, and was 0.13 eV off on average (7% of the gap). That missed our marks, but beat predicting no change between like cases. Against 24 measured levels of transition metals placed likewise, HSE06 was 0.18 eV off on average (13% of the gap). That passed our check. Against 9 measured levels in insulators, which are less surely assigned, HSE06 gave a value for 7, and was 0.54 eV off on average (8% of the insulator's calculated gap), mostly too low. That missed our marks, but beat predicting no change between like cases. Against 36 measured valence offsets at insulators, HSE06 was 0.73 eV off on average (36% of their size), mostly too low. That missed our marks, but beat predicting no change between like cases. HSE06's isotropic hyperfine couplings were a median of 22% from 9 measured ones. That missed our marks, but beat predicting no change between like cases. This stack's HSE06 barrier for holes from 4H-SiC into amorphous SiO₂, at its (0001) face, is 0.64 eV (23%) under the median of 4 laboratories' measurements, which span 1.1 eV. This stack's HSE06 barrier for electrons from the valence edge of 4H-SiC into amorphous SiO₂, at its (0001) face, is 0.72 eV (12%) under one laboratory's measurement. A 4×4 k-mesh moved r²SCAN's formation energies of seven defects by up to 0.03 eV (about 1%) in a stack on Si that is 12 Å wide, and a Si vacancy's by 0.18 eV (about 5%) in one of 11 Å. The search for forms had one round unless the method says two, and it can miss a lower one, above all in a glass. After one round, a harder search put some charge over 0.1 eV lower in r²SCAN in 18 of 70 random defects, by 0.55 eV on average (19% of those formation energies) and up to 1.3. After two, a third round did so in 8 of 50 others, by 0.47 eV on average (23% of those formation energies) and up to 1.0. A state with fewer than two unpaired electrons had our DFT code's light search for lower electronic states, and its standard one lowered none of 180 such states. In 139 defects, VASP's r²SCAN levels on the same structures differed by 0.02 eV on average (0.8% of the first layer's HSE06 gap). In 73 cases drawn at random, a wider search from another seed found a passivated form over 0.1 eV lower in r²SCAN for 21, by up to 3.44 eV (74% of its binding energy). In 69 cases, VASP's r²SCAN binding energy on the same structures differed by 0.03 eV on average (0.5%).", "notes": ["At a level outside the gap of 4H-SiC, one of the two charges would in time give its carrier to those bands. It stays at the defect here, since this thin cell's gap is wider or its own atoms hold it.", "Bare: The defect may have further levels in its own layer's wider gap, since a charge whose orbital lies in the bands of 4H-SiC can't be kept on it here.", "With the passivant: In HSE06's charge +2 and +1 the defect's rebonding has left Si142 short of a bond, about 4 Å away and 3.7 Å into the 4H-SiC from interface 1, the Si face, (0001), of 4H-SiC under SiO₂. A carrier on such an atom counts as staying at the defect, but the place given and the model of the images don't follow it there. ", "With the passivant: The defect may have further levels in its own layer's wider gap, since a charge whose orbital lies in the bands of 4H-SiC can't be kept on it here."], "conventions": "Edges, levels and orbitals count from each functional's own valence edge of 4H-SiC, where that layer comes nearest to the bare defect. A built-in field makes that edge vary with depth, which moves any energy that changes the charge. A binding energy is what it takes to remove the passivant, and a reaction energy is negative where passivation gives energy off. An energy at an edge or at mid-gap has the Fermi level there in 4H-SiC, and each defect in its lowest held charge. Atoms keep their numbers in the clean stack, added ones follow those, and z runs across the layers. Each near atom is at its periodic image nearest the defect, so a bond may cross the cell's edge. An IAO charge is an atom's charge in our DFT code's intrinsic atomic orbitals.", "band_edges_eV": {"HSE06": {"4H-SiC": {"valence": 0.0, "conduction": 3.13}, "amorphous SiO₂": {"valence": -2.22, "conduction": 5.25}}, "HISS": {"4H-SiC": {"valence": 0.0, "conduction": 3.67}, "amorphous SiO₂": {"valence": -2.59, "conduction": 5.95}}, "TASK": {"4H-SiC": {"valence": 0.0, "conduction": 2.96}, "amorphous SiO₂": {"valence": -2.06, "conduction": 6.44}}, "r²SCAN": {"4H-SiC": {"valence": 0.0, "conduction": 2.6}, "amorphous SiO₂": {"valence": -1.8, "conduction": 4.56}}, "G₀W₀ from HSE06, in the bulk crystal, on HSE06's scale, with no like correction to the defect's levels": {"known_error": "G₀W₀'s edges aren't shown to be better than the hybrids'. It has no vertex terms or vibrations, its gap of Si is 1.41 eV, or 26% over the 1.12 measured at room temperature, and a start from r²SCAN made seven crystals' gaps 6 to 15% narrower.", "4H-SiC": {"valence": -0.68, "conduction": 3.01}}}, "binding_energy_eV": {"against a free N atom": {"with both in charge +2": {"HSE06": 4.03, "HISS": 3.87}, "with both in charge +1": {"HSE06": 5.29, "HISS": 5.3, "r²SCAN": 5.21}, "with both in charge 0": {"HSE06": 5.08, "HISS": 5.21, "r²SCAN": 5.2}, "at the valence edge": {"HSE06": 4.39, "HISS": 4.02, "r²SCAN": 5.2}, "at mid-gap": {"HSE06": 5.55, "HISS": 5.56, "r²SCAN": 5.8}, "at the conduction edge": {"HSE06": 7.12, "HISS": 7.4, "r²SCAN": 7.1}}}, "reaction_energy_at_mid-gap_eV": {"exchanging atoms with N₂ molecules": {"HSE06": -0.64, "HISS": -0.87, "r²SCAN": -1.01}, "from NH₃, giving off 3/2 H₂": {"HSE06": 0.47, "HISS": 0.35, "r²SCAN": -0.02}}, "effect on the gap of 4H-SiC": {"bare, it has a deep level in the gap; with the passivant, it has a deep level in the gap": ["HSE06", "HISS"], "bare, it is neutral across the gap; with the passivant, it has a deep level in the gap": ["TASK", "r²SCAN"]}, "lowest_held_charges_as_the_Fermi_level_rises_through_that_gap": {"bare": {"HSE06": ["+2", "0"], "HISS": ["+2", "0"], "TASK": ["0"], "r²SCAN": ["0"]}, "passivated": {"HSE06": ["0", "−1"], "HISS": ["+1", "0", "−1"], "TASK": ["0", "−1"], "r²SCAN": ["0", "−1"]}}, "charge_transition_levels_eV": {"bare": {"+2/+1, which are never the lowest together in HSE06": {"HSE06": 0.94, "HISS": 1.29, "TASK": 0.19, "r²SCAN": 0.31}, "+2/0": {"HSE06": 0.35, "HISS": 0.67, "TASK": -0.18, "r²SCAN": -0.13}, "+1/0, which are never the lowest together in HSE06": {"HSE06": -0.25, "HISS": 0.06, "TASK": -0.55, "r²SCAN": -0.57}}, "passivated": {"+2/+1": {"HSE06": -0.31, "HISS": -0.15, "TASK": -0.53}, "+1/0": {"HSE06": -0.04, "HISS": 0.15, "TASK": -0.72, "r²SCAN": -0.56}, "0/−1": {"HSE06": 1.1, "HISS": 1.48, "TASK": 0.61, "r²SCAN": 0.7}}}, "agreement_of_the_functionals": {"spread_of_the_binding_energy_at_mid-gap": "0.25 eV, or 5% of HSE06's binding energy", "all_give_the_reaction_with_the_elements_one_sign": true}, "bare_at_mid-gap_in_HSE06": [{"charge": "0", "net_spin_moment_mu_B": 0, "atoms": [{"atom": "Si215", "bonds_angstrom": {"O278": 1.633, "O250": 1.647, "O232": 1.651, "Si169": 2.61}, "bond_angles_degrees": [104.5, 105.6, 106.5, 109.6, 111.3, 119.0], "iao_charge": 1.41, "iao_charge_in_the_clean_stack": 1.83}, {"atom": "Si169", "bonds_angstrom": {"C157": 1.93, "C162": 1.932, "C164": 1.94, "Si215": 2.61}, "bond_angles_degrees": [104.5, 106.1, 107.0, 109.1, 112.7, 117.1], "iao_charge": 0.72, "iao_charge_in_the_clean_stack": 1.29}], "distances_across_the_defect_angstrom": {"Si215–Si169": 2.61}, "new_bonds_angstrom": {"Si169–Si215": 2.61}, "largest_move_of_a_host_atom_angstrom": {"within 5 Å": 0.38, "beyond": 0.2}, "included_correction_for_periodic_images_eV": 0.0}], "passivated_in_HSE06": [{"charge": "+2", "net_spin_moment_mu_B": 1, "atoms": [{"atom": "N283", "bonds_angstrom": {"C157": 1.429, "Si169": 1.733, "Si215": 1.797}, "bond_angles_degrees": [72.7, 140.5, 146.4], "iao_charge": -0.56}, {"atom": "Si142", "bonds_angstrom": {"C129": 1.802, "C126": 1.806, "C125": 1.809}, "bond_angles_degrees": [117.8, 119.0, 120.1], "iao_charge": 1.16, "iao_charge_in_the_clean_stack": 1.06}, {"atom": "C157", "bonds_angstrom": {"N283": 1.429, "Si169": 1.891, "Si170": 1.953, "Si175": 2.006}, "bond_angles_degrees": [61.1, 107.8, 109.3, 120.4, 122.1, 127.4], "iao_charge": -0.58, "iao_charge_in_the_clean_stack": -1.06}], "new_bonds_angstrom": {"C157–N283": 1.43, "Si169–N283": 1.73, "Si215–N283": 1.8}, "broken_bonds_angstrom": {"Si142–C157": 3.27}, "largest_move_of_a_host_atom_angstrom": {"within 5 Å": 0.87, "beyond": 0.46}, "hirshfeld_spins": {"N283": 0.42, "C157": 0.17, "Si170": 0.07}, "hyperfine_couplings_MHz": [{"atom": "Si170", "isotope": "Si-29", "isotropic": -71.0, "principal_values": [-101.1, -56.2, -55.7]}, {"atom": "N283", "isotope": "N-14", "isotropic": 22.5, "principal_values": [-3.3, -2.6, 73.5]}, {"atom": "Si175", "isotope": "Si-29", "isotropic": -23.1, "principal_values": [-46.9, -12.0, -10.5]}, {"atom": "C157", "isotope": "C-13", "isotropic": -11.5, "principal_values": [-32.1, -30.7, 28.4]}], "localised_orbitals": [{"eV": 0.07, "spin": "down", "filling": 0.0, "share_on_the_near_atoms": 0.83, "largest_shares": {"N283": 0.39, "C157": 0.17, "Si170": 0.08, "Si175": 0.07}}], "included_correction_for_periodic_images_eV": 0.25}, {"charge": "+1", "net_spin_moment_mu_B": 0, "atoms": [{"atom": "N283", "bonds_angstrom": {"C157": 1.552, "Si169": 1.664, "Si215": 1.719}, "bond_angles_degrees": [74.0, 138.8, 146.9], "iao_charge": -0.84}, {"atom": "Si142", "bonds_angstrom": {"C126": 1.814, "C129": 1.817, "C125": 1.817}, "bond_angles_degrees": [115.6, 116.8, 118.9], "iao_charge": 1.14, "iao_charge_in_the_clean_stack": 1.06}, {"atom": "C157", "bonds_angstrom": {"N283": 1.552, "Si170": 1.863, "Si175": 1.917, "Si169": 1.937}, "bond_angles_degrees": [55.7, 106.9, 113.0, 119.3, 119.7, 125.9], "iao_charge": -0.67, "iao_charge_in_the_clean_stack": -1.06}], "new_bonds_angstrom": {"C157–N283": 1.55, "Si169–N283": 1.66, "Si215–N283": 1.72}, "broken_bonds_angstrom": {"Si142–C157": 3.03}, "largest_move_of_a_host_atom_angstrom": {"within 5 Å": 0.77, "beyond": 0.48}, "included_correction_for_periodic_images_eV": 0.01}, {"charge": "0", "net_spin_moment_mu_B": 1, "atoms": [{"atom": "N283", "bonds_angstrom": {"Si169": 1.691, "Si215": 1.692}, "bond_angles_degrees": [154.0], "iao_charge": -0.78}], "new_bonds_angstrom": {"Si169–N283": 1.69, "Si215–N283": 1.69}, "largest_move_of_a_host_atom_angstrom": {"within 5 Å": 0.17, "beyond": 0.04}, "hirshfeld_spins": {"N283": 0.72}, "hyperfine_couplings_MHz": [{"atom": "N283", "isotope": "N-14", "isotropic": 23.7, "principal_values": [-15.3, -14.0, 100.4]}, {"atom": "Si169", "isotope": "Si-29", "isotropic": 40.3, "principal_values": [38.6, 39.4, 42.8]}, {"atom": "Si215", "isotope": "Si-29", "isotropic": 36.0, "principal_values": [32.7, 37.3, 38.1]}, {"atom": "C162", "isotope": "C-13", "isotropic": 18.5, "principal_values": [13.5, 13.7, 28.5]}], "localised_orbitals": [{"eV": 1.55, "spin": "down", "filling": 0.0, "share_on_the_near_atoms": 0.94, "largest_shares": {"N283": 0.68}}], "included_correction_for_periodic_images_eV": 0.0}, {"charge": "−1", "net_spin_moment_mu_B": 0, "atoms": [{"atom": "N283", "bonds_angstrom": {"Si169": 1.599, "Si215": 1.601}, "bond_angles_degrees": [159.0], "iao_charge": -1.21}], "new_bonds_angstrom": {"Si169–N283": 1.6, "Si215–N283": 1.6}, "largest_move_of_a_host_atom_angstrom": {"within 5 Å": 0.21, "beyond": 0.09}, "localised_orbitals": [{"eV": 0.7, "spin": "both", "filling": 1.0, "share_on_the_near_atoms": 0.91, "largest_shares": {"N283": 0.62}}, {"eV": 0.8, "spin": "both", "filling": 1.0, "share_on_the_near_atoms": 0.91, "largest_shares": {"N283": 0.62}}], "included_correction_for_periodic_images_eV": 0.14, "near_atoms_angstrom": {"N283": [0.0, 0.1, 0.0], "Si169": [0.15, 0.17, -1.59], "Si215": [0.17, 0.52, 1.53], "O250": [0.52, -0.83, 2.43], "O278": [1.35, 1.63, 1.79], "C162": [-1.58, -0.35, -2.25], "O232": [-1.17, 1.22, 2.21], "C164": [1.44, -1.06, -2.32], "C157": [0.61, 1.94, -2.26], "O222": [1.42, -2.79, -0.03], "O238": [-3.09, 0.8, -0.03], "O234": [3.17, -0.83, -0.07], "Si174": [-2.02, -2.09, -1.58], "O241": [-2.29, -2.4, 0.02], "Si167": [-2.84, 0.9, -1.65], "Si177": [1.08, -2.79, -1.66], "O230": [-0.49, 3.4, -0.03]}}], "higher_forms_with_the_passivant": {"charge +1": {"r²SCAN": [{"eV_higher": 0.09, "net_spin_moment_mu_B": 0, "new_bonds_angstrom": {"Si169–N283": 1.64, "Si215–N283": 1.66}}, {"eV_higher": 0.15, "net_spin_moment_mu_B": 0, "new_bonds_angstrom": {"C162–N283": 1.57, "Si169–N283": 1.67, "Si215–N283": 1.72}, "broken_bonds_angstrom": {"Si147–C162": 3.07}}, {"eV_higher": 2.65, "net_spin_moment_mu_B": 0, "new_bonds_angstrom": {"C164–N283": 1.33, "Si169–Si215": 2.47, "Si169–N283": 1.68}, "broken_bonds_angstrom": {"C164–Si169": 2.8}}]}, "charge 0": {"r²SCAN": [{"eV_higher": 3.29, "net_spin_moment_mu_B": 1, "new_bonds_angstrom": {"C164–N283": 1.41, "Si169–Si215": 2.45, "Si169–N283": 1.69, "Si177–N283": 1.98}, "broken_bonds_angstrom": {"C164–Si169": 2.79}}]}, "charge −1": {"r²SCAN": [{"eV_higher": 4.0, "net_spin_moment_mu_B": 0, "new_bonds_angstrom": {"C164–N283": 1.49, "Si169–Si215": 2.44, "Si169–N283": 1.65, "Si177–N283": 1.84}, "broken_bonds_angstrom": {"C164–Si169": 2.71}}]}}, "charges_tried_and_not_held_with_the_passivant": {"HSE06": {"+3": "a hole lay in the stack's own filled states, wholly or in part"}, "r²SCAN": {"+3": "a hole lay in the stack's own filled states, wholly or in part"}}, "run_times": ["r²SCAN relaxation in our DFT code, 15 runs (281 to 282 atoms): 48 to 251 s each on 16 vCPUs (AMD EPYC, Intel Xeon).", "search of the defect's forms with the learned potential PET-MAD, 4 runs (281 to 282 atoms): 228 to 785 s each on 16 vCPUs (AMD EPYC, Intel Xeon).", "r²SCAN single point with a search for lower states in our DFT code, 4 runs (281 to 282 atoms): 100 to 334 s each on 16 vCPUs (AMD EPYC, Intel Xeon).", "r²SCAN rough single points on the proposed forms in our DFT code, 8 runs (281 to 282 atoms): 45 to 210 s each on 16 vCPUs (AMD EPYC, Intel Xeon, Intel Xeon 6975P-C).", "relaxations with a learned potential, and not DFT, 12 runs (281 to 282 atoms): 6 to 19 s each on one shared H100.", "HSE06 relaxation in our DFT code (282 atoms): 221 s on 16 vCPUs (AMD EPYC).", "HSE06 single point with a search for lower states in our DFT code, 4 runs (281 to 282 atoms): 27 to 32 s each on one H200.", "HSE06 relaxation in our DFT code, 3 runs (281 atoms): 19 to 22 s each on one H200.", "HISS single point with a search for lower states in our DFT code, 4 runs (281 to 282 atoms): 42 to 61 s each on one H200.", "TASK single point with a search for lower states in our DFT code, 4 runs (281 to 282 atoms): 84 to 176 s each on 16 vCPUs (AMD EPYC, Intel Xeon).", "r²SCAN relaxation in our DFT code, 19 runs (282 atoms): 11 to 26 s each on one H100.", "r²SCAN single point with a search for lower states in our DFT code, 6 runs (282 atoms): 11 to 26 s each on one H100.", "HSE06 relaxation in our DFT code, 6 runs (282 atoms): 14 to 58 s each on one H100.", "HSE06 single point with a search for lower states in our DFT code, 4 runs (282 atoms): 30 to 55 s each on one H100.", "HISS single point with a search for lower states in our DFT code, 4 runs (282 atoms): 46 to 90 s each on one H100.", "TASK single point with a search for lower states in our DFT code, 4 runs (282 atoms): 11 to 18 s each on one H100."]}